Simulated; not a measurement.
{"formula": "Co2SiO4", "space_group": "Pnma", "property": "sound speeds, the Debye temperature, and rough estimates of the thermal conductivity", "method": {"name": "Christoffel's equation for sound, starting from the crystal as relaxed in PBE", "program": "dft", "in_general": "The elastic constants, from strained cells in the ground state's own method, give the speeds and the Debye temperature. Cahill's model gives the conductivity of a glass, and Slack's formula a rough one for the crystal, with no scattering calculated and the anharmonicity guessed from Poisson's ratio. In our test on 51 measured crystals, with r²SCAN's elastic constants, Slack's was typically off by a factor of 2.6, either way. The ground state's own program gives the stresses. Our own scripts fit the elastic constants to them, and apply the published formulas."}, "structure": {"cell": {"a": 10.194, "b": 5.993, "c": 4.853}, "sites": [["Co", "4a", 0, 0, 0], ["Co", "4c", 0.2288, 0.25, 0.4958], ["Si", "4c", 0.407, 0.25, 0.9262], ["O", "4c", 0.0578, 0.25, 0.7122], ["O", "4c", 0.4071, 0.25, 0.2652], ["O", "8d", 0.1621, 0.53, 0.2785]], "relaxed_in": "PBE", "starting_structure": "a measured one from the Crystallography Open Database"}, "values": {"longitudinal_sound_speed_of_a_polycrystal_in_km/s": null, "shear_sound_speed_of_a_polycrystal_in_km/s": null, "Debye_mean_of_the_sound_speeds_in_km/s": null, "highest_sound_speed_in_any_direction_in_km/s": null, "lowest_sound_speed_in_any_direction_in_km/s": null, "acoustic_impedance_of_a_polycrystal_in_MRayl": null, "Debye_temperature_from_the_elastic_constants_in_K": null, "least_lattice_thermal_conductivity_at_300_K_by_Cahill's_model_in_W/(m_K)": null, "lattice_thermal_conductivity_at_300_K_by_Slack's_formula_in_W/(m_K)": null}, "notes_on_the_results": {"notes": ["Sound, from the elastic constants by the DFT code's PBE: not settled. A strained cell lies 2.9 meV per atom lower than it would if its stress were linear in the strain, so the stresses give no reliable elastic constants. That can happen where a strain lets an open shell's orbitals or spins settle into another state, or where the crystal is near an instability."]}, "run_times": {"this_calculation": ["PBE relaxation in a fixed cell for the elastic constants, 6 runs (28 atoms, 720 k-points, spin-polarised): from 4.6 min (3 steps) to 2.3 h (11 steps) on 16 vCPUs, summing to 5.2 h.", "PBE relaxation in a fixed cell for the elastic constants (28 atoms, 720 k-points, spin-polarised, 6 steps): 20 min on 32 vCPUs (Intel Xeon).", "PBE relaxation in a fixed cell for the elastic constants, with its SCF unconverged (28 atoms, 720 k-points, spin-polarised): 47 min on 16 vCPUs (Intel Xeon).", "PBE single point for the elastic constants (28 atoms, 720 k-points, spin-polarised): 2.3 min on 16 vCPUs (AMD EPYC).", "Together these used 108 vCPU-hours."]}}